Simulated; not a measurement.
{"formula": "MgTiSiO5", "space_group": "Cc", "property": "phonon spectrum", "method": {"name": "harmonic phonons by finite displacements in r²SCAN", "program": "The DFT code for the forces and phonopy 4.13 for the interpolation, with our own scripts for the force constants and sums", "known_error": "In our tests of r²SCAN on insulators without moments, the highest optical frequency at Γ, without any longitudinal shift, was typically 1.3% from the measured one (91 crystals) and the entropy at 298 K 1.2% (62), with nine in ten within about 6 and 4%, but one soft polar mode was 30% too low."}, "notes": ["The force constants are from frozen waves at 6 distinct wavevectors, on a superlattice that is at least 10 Å across.", "The LO–TO splitting is from Born charges and ε∞ found by perturbation theory with r²SCAN.", "The optical frequencies at Γ are without the shift of the longitudinal modes.", "The sums over the modes are given whether or not the crystal survives to each temperature, and leave out anharmonicity and thermal expansion.", "An instability between the calculated wavevectors could be missed, as could a weak one to a uniform strain.", "The Debye temperature is that of a Debye spectrum with the same mean frequency, and can lie far from the usual one, which rests on the sound waves.", "The dispersion's lines are in the reciprocal axes of the conventional cell, and run from Γ up to the wave that doubles the primitive cell. A point with * is interpolated, which is least sure for the lowest branches, and can make a real mode imaginary. At ζ = 0 the longitudinal modes have their shift for that direction.", "Wavevectors q are in the reciprocal axes of the conventional cell. After ≡ comes the shortest equivalent one.", "The remaining notes are on the crystal's structure and ground state.", "In a wide-gap oxide of Ti, V, Nb, Ta, Mo or W, the gap in r²SCAN is typically 0 to 15% below the measured edge of absorption, by our tests."], "caution": "The crystal's structure or ground state is in some doubt; see the notes after the results.", "structure": {"cell": {"a": 6.817, "b": 8.139, "c": 7.076, "beta": 115.12}, "sites": [["Mg", "4a", 0, 0.1771, 0], ["Ti", "4a", 0.0668, 0.5108, 0.3018], ["Si", "4a", 0.0835, 0.1583, 0.5641], ["O", "4a", 0.0221, 0.2549, 0.7336], ["O", "4a", 0.0647, 0.4149, 0.0656], ["O", "4a", 0.1728, 0.2883, 0.4447], ["O", "4a", 0.2486, 0.0078, 0.681], ["O", "4a", 0.3795, 0.447, 0.901]], "relaxed_in": "r²SCAN", "starting_structure": "a calculated one from the Alexandria database"}, "values": {"has_imaginary_modes": false, "highest_frequency_cm-1": 1057, "optical_frequencies_at_gamma_cm-1": [86, 101, 136, 155, 163, 193, 193, 214, 216, 231, 277, 278, 295, 300, 309, 325, 331, 339, 344, 352, 368, 369, 389, 402, 440, 453, 470, 491, 498, 503, 539, 559, 567, 589, 601, 621, 734, 863, 876, 905, 909, 921, 936, 952, 1009], "highest_longitudinal_frequency_at_gamma_cm-1": 1048, "frequencies_at_zone_boundary_cm-1": {"q = (1, 0, 0) ≡ (0, 1, 0)": [64, 122, 149, 163, 165, 184, 192, 202, 205, 212, 230, 235, 249, 272, 274, 278, 279, 293, 308, 330, 340, 349, 351, 365, 368, 402, 417, 437, 445, 468, 480, 492, 553, 554, 568, 577, 578, 614, 620, 735, 874, 889, 908, 911, 921, 961, 989, 1051], "q = (1/2, 1/2, 0)": [67, 97, 108, 129, 152, 170, 176, 186, 204, 209, 222, 235, 248, 255, 267, 277, 286, 293, 306, 309, 328, 346, 361, 376, 394, 413, 423, 455, 460, 469, 478, 502, 521, 541, 561, 576, 592, 604, 644, 750, 868, 892, 911, 919, 927, 945, 978, 1055], "q = (1/2, 1/2, 1/2)": [74, 104, 119, 136, 152, 172, 188, 197, 211, 216, 227, 246, 252, 270, 272, 289, 295, 315, 329, 332, 335, 347, 360, 375, 386, 406, 420, 429, 459, 470, 478, 498, 517, 556, 560, 579, 619, 625, 674, 718, 878, 887, 910, 913, 929, 941, 978, 1053], "q = (0, 0, 1/2)": [90, 90, 110, 110, 141, 141, 161, 161, 217, 217, 229, 229, 250, 250, 279, 279, 299, 299, 338, 338, 360, 360, 372, 372, 398, 398, 439, 439, 451, 451, 506, 506, 528, 528, 561, 561, 616, 616, 718, 718, 873, 873, 911, 911, 945, 945, 1019, 1019], "q = (1, 0, 1/2) ≡ (0, 1, 1/2)": [109, 109, 158, 158, 187, 187, 216, 216, 224, 224, 231, 231, 254, 254, 296, 296, 302, 302, 321, 321, 339, 339, 367, 367, 381, 381, 411, 411, 465, 465, 518, 518, 534, 534, 562, 562, 616, 616, 677, 677, 881, 881, 912, 912, 938, 938, 1023, 1023]}, "dispersion_cm-1": {"(ζ, 0, 0)": {"ζ = 0": [0, 0, 0, 86, 102, 136, 155, 163, 193, 204, 216, 231, 232, 277, 278, 300, 309, 309, 329, 339, 344, 352, 360, 369, 389, 400, 427, 453, 468, 491, 497, 503, 526, 548, 559, 573, 589, 601, 623, 734, 876, 904, 905, 919, 936, 947, 1009, 1033], "ζ = 1/2*": [54, 105, 125, 126, 162, 165, 181, 182, 188, 208, 224, 229, 234, 242, 263, 275, 295, 304, 319, 331, 336, 363, 365, 381, 384, 407, 420, 440, 440, 477, 478, 504, 524, 541, 555, 571, 588, 606, 645, 749, 873, 901, 904, 926, 928, 935, 1008, 1031], "ζ = 1": [64, 122, 149, 163, 165, 184, 192, 202, 205, 212, 230, 235, 249, 272, 274, 278, 279, 293, 308, 330, 340, 349, 351, 365, 368, 402, 417, 437, 445, 468, 480, 492, 553, 554, 568, 577, 578, 614, 620, 735, 874, 889, 908, 911, 921, 961, 989, 1051]}, "(0, ζ, 0)": {"ζ = 0": [0, 0, 0, 86, 101, 137, 155, 163, 193, 196, 214, 219, 231, 278, 279, 295, 303, 311, 325, 331, 344, 344, 355, 368, 369, 402, 424, 440, 470, 489, 497, 498, 539, 540, 563, 567, 601, 621, 632, 745, 863, 877, 909, 921, 925, 952, 1008, 1048], "ζ = 1/2*": [79, 83, 119, 144, 153, 165, 175, 193, 198, 202, 212, 230, 240, 256, 261, 272, 290, 296, 316, 324, 333, 352, 360, 368, 382, 404, 419, 447, 471, 472, 486, 499, 523, 548, 568, 578, 598, 611, 625, 739, 871, 881, 910, 912, 922, 962, 998, 1050], "ζ = 1": [64, 122, 149, 163, 165, 184, 192, 202, 205, 212, 230, 235, 249, 272, 274, 278, 279, 293, 308, 330, 340, 349, 351, 365, 368, 402, 417, 437, 445, 468, 480, 492, 553, 554, 568, 577, 578, 614, 620, 735, 874, 889, 908, 911, 921, 961, 989, 1051]}, "(0, 0, ζ)": {"ζ = 0": [0, 0, 0, 86, 136, 143, 163, 181, 193, 214, 216, 231, 247, 277, 284, 300, 309, 314, 325, 339, 341, 352, 364, 369, 389, 393, 402, 444, 453, 491, 498, 503, 519, 559, 561, 589, 601, 615, 713, 734, 868, 876, 905, 916, 936, 952, 1009, 1023], "ζ = 1/4*": [55, 64, 93, 99, 131, 138, 154, 185, 195, 217, 222, 236, 250, 268, 278, 279, 297, 313, 338, 342, 351, 356, 364, 372, 386, 395, 422, 445, 447, 477, 498, 508, 523, 547, 557, 575, 611, 616, 714, 728, 870, 875, 907, 915, 940, 949, 1013, 1023], "ζ = 1/2": [90, 90, 110, 110, 141, 141, 161, 161, 217, 217, 229, 229, 250, 250, 279, 279, 299, 299, 338, 338, 360, 360, 372, 372, 398, 398, 439, 439, 451, 451, 506, 506, 528, 528, 561, 561, 616, 616, 718, 718, 873, 873, 911, 911, 945, 945, 1019, 1019]}}, "density_of_states": {"bin_width_cm-1": 100, "percent_of_modes": [3, 14, 19, 18, 12, 11, 5, 2, 4, 10, 3]}, "mean_frequency_cm-1": 450, "mean_frequency_by_element_cm-1": {"Mg": 286, "Ti": 313, "Si": 587, "O": 483}, "debye_temperature_of_the_mean_frequency_K": 864, "widest_gap_cm-1": 111, "branch_groups": [{"branches": 40, "range_cm-1": [0, 752], "kinetic_energy_percent": {"O": 61, "Mg": 15, "Ti": 15}}, {"branches": 6, "range_cm-1": [863, 963], "kinetic_energy_percent": {"O": 72, "Si": 27}}, {"branches": 2, "range_cm-1": [978, 1057], "kinetic_energy_percent": {"O": 68, "Si": 30}}], "zero_point_energy_meV_per_atom": 83.8, "vibrational_free_energy_meV_per_atom": {"50 K": 84, "100 K": 83, "200 K": 77, "298 K": 64, "600 K": -7, "1000 K": -155}, "vibrational_entropy_J_per_K_mol_atoms": {"50 K": 0.6, "100 K": 2.9, "200 K": 9.3, "298 K": 15.3, "600 K": 29.2, "1000 K": 41.0}, "isochoric_heat_capacity_J_per_K_mol_atoms": {"50 K": 1.6, "100 K": 5.8, "200 K": 12.9, "298 K": 17.0, "600 K": 22.2, "1000 K": 23.8}, "isochoric_specific_heat_at_298_K_J_per_g_K": 0.756, "mean_on_site_force_constant_N_per_m": {"Mg": 145, "Ti": 360, "Si": 724, "O": 287}, "rms_displacement_along_one_axis_at_298_K_Å": {"Mg": 0.091, "Ti": 0.07, "Si": 0.062, "O": 0.084}, "rms_displacement_along_one_axis_at_0_K_Å": {"Mg": 0.056, "Ti": 0.04, "Si": 0.04, "O": 0.056}, "rms_displacement_by_axis_at_298_K_Å": {"Mg": {"a": 0.091, "b": 0.07, "c": 0.102}, "Ti": {"a": 0.068, "b": 0.07, "c": 0.073}, "Si": {"a": 0.062, "b": 0.058, "c": 0.068}, "O": {"a": 0.083, "b": 0.078, "c": 0.087}}}, "ground_state": {"method": "r²SCAN", "program": "dft", "energy_above_hull_meV_per_atom": 62, "magnetic_order": "none"}, "notes_on_the_results": {"notes": ["The zone's boundary is listed only where a wave doubles the cell. The softest mode there has 73% of its kinetic energy on Ti and 17% on Mg. Ti moves furthest.", "The remaining notes are on the crystal's structure and ground state.", "The crystal's relaxation moved far from the starting structure."]}, "run_times": {"this_property": ["r²SCAN single point (16 atoms, 128 k-points): 27 s on 4 vCPUs (AMD EPYC).", "r²SCAN single point, 216 runs: from 7 s (16 atoms, 128 k-points) to 29 s (32 atoms, 4×4×4 k-mesh) on 16 vCPUs, summing to 60 min.", "r²SCAN DFPT permittivity and Born charges with their ground state (16 atoms, 63 k-points, further k-points of its own for the field's response): 20 s on 16 vCPUs (AMD EPYC).", "phonopy, phonon spectrum and thermal properties from given force constants (16 atoms): 6 s on 4 vCPUs (AMD EPYC).", "phonopy, phonon density of states from given force constants (16 atoms): 4 s on 4 vCPUs (AMD EPYC).", "phonopy, phonon dispersion from given force constants (16 atoms): 2 s on 4 vCPUs (AMD EPYC).", "Together these used 16 vCPU-hours."]}}